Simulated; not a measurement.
{"formula": "ScGa", "space_group": "P4/mmm", "property": "relaxed structure and formation energy", "method": {"name": "r²SCAN", "program": "dft", "known_error": "On alloys and other crystals with few anions or none in our tests, it missed measured formation enthalpies by 0.05 eV per atom and volumes by 1.5% on average. Its competing phases and elements may have used any of our builds. Put on one zero, their energies agreed within 0.13 meV per atom in nine of ten, but about one magnetic run in fifty ended in another state."}, "notes": ["A learned potential took the relaxation's first steps, and DFT finished it. No distortion of lower symmetry was looked for, except any that an order of spins or orbitals brings, so the crystal may be unstable against one.", "The hull is built from a list of measured and predicted phases of these elements, in the same method. Most of those were relaxed by a learned potential and then loosely by DFT, which in a few left the potential's cell as it was.", "In our tests the cohesive energies of 22 transition metals missed by 0.4 eV per atom on average, and a compound carries its elements' errors in proportion.", "The states at the Fermi level are averaged over about 0.1 eV.", "The formation energy is relative to hcp Sc (ferromagnetic in r²SCAN, unlike the real metal; the moments lower that metal by about 40 meV per Sc atom) and α-Ga."], "caution": "Some of these results are doubtful; see the notes after them.", "structure": {"cell": {"a": 3.082, "c": 3.913}, "sites": [["Sc", "1a", 0, 0, 0], ["Ga", "1d", 0.5, 0.5, 0.5]], "relaxed_in": "r²SCAN", "before_relaxation": {"source": "a guess, made by putting other elements into another crystal's structure, and relaxing or resizing it with learned potentials", "space_group": "P4/mmm", "cell": {"a": 3.048, "c": 3.958}, "sites": [["Sc", "1a", 0, 0, 0], ["Ga", "1d", 0.5, 0.5, 0.5]]}}, "values": {"formation_energy_eV_per_atom": -0.635, "energy_above_hull_meV_per_atom": 48, "cohesive_energy_eV_per_atom": 4.07, "band_gap_eV": 0.0, "states_at_fermi_level_per_eV_per_atom": 0.53, "unenhanced_sommerfeld_coefficient_mJ_per_K2_per_mol_of_atoms": 1.24, "density_g_per_cm3": 5.12, "volume_Å3_per_atom": 18.59, "magnetic_order": "antiferromagnetic", "kind_of_order_is_decided_in_this_method": true, "net_moment_μB_per_formula_unit": 0.0, "dimensions_of_bonding": 3, "is_polar": false, "nearest_neighbours_Å": {"Sc–Ga": 2.93}, "neighbours": {"Sc": "8 Ga at 2.93 Å and 4 Sc at 3.08 Å [cuboctahedron]", "Ga": "8 Sc at 2.93 Å and 4 Ga at 3.08 Å [cuboctahedron]"}, "lowest_mixture_of_other_formulas": [{"formula": "Sc11Ga10", "space_group": "I4/mmm", "share_of_atoms": 0.84, "formation_energy_eV_per_atom": -0.647, "structure_is_from": "the Materials Project"}, {"formula": "Sc3Ga5", "space_group": "Pnma", "share_of_atoms": 0.16, "formation_energy_eV_per_atom": -0.655, "structure_is_from": "the Materials Project"}], "energy_above_that_mixture_meV_per_atom": 13}, "measured": ["Measured on ScGa (Cmcm): volume 19.98 Å³/atom (diffraction)."], "notes_on_the_results": {"notes": ["The crystal lies 48 meV per atom above another structure of this formula, a measured one (COD 2310243) in space group Cmcm. That structure has a formation energy of −0.683 eV per atom and 19.9 Å³ per atom, and is listed with 4 atoms in its primitive cell. On its own mesh of k-points, that structure's gap is zero in r²SCAN.", "The relaxed crystal is itself among the listed phases, one built by analogy with a form of ScIn.", "DFT often gives a metal weak moments that the real one lacks, so this one's may not be real."]}, "run_times": {"relaxation_and_ground_state": ["The learned potential PET-MAD, first guess at the structure, which DFT may not use (2 atoms): 6 s on 4 vCPUs (AMD EPYC).", "r²SCAN single point, 12 runs: from 7 s (2 atoms, 256 k-points, spin-polarised) to 18 s (4 atoms, 1,024 k-points, spin-polarised, light settings) on 4 vCPUs (Intel Xeon), summing to 2.3 min.", "r²SCAN relaxation (2 atoms, 2,304 k-points, spin-polarised, 5 steps): 27 s on 4 vCPUs (Intel Xeon).", "r²SCAN relaxation, 2 runs (spin-polarised, 5 steps): 6 s (2 atoms, 5,400 k-points) and 15 s (4 atoms, 2,700 k-points) on 16 vCPUs.", "r²SCAN single point with band energies (4 atoms, 2,700 k-points, bands at 270 k-points, spin-polarised): 11 s on 16 vCPUs (Intel Xeon).", "Together these used 20 vCPU-minutes."]}}